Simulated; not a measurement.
{"formula": "SrHgAl2Br8", "space_group": "R-3", "property": "effective masses", "method": {"name": "r²SCAN+rVV10 without spin–orbit coupling or phonons, as the bare bands' conductivity masses, averaged over each edge's carriers at 300 K", "program": "The DFT code and BoltzTraP2 26.3.1", "known_error": "We have no test on bands as narrow as its holes', whose masses depend strongly on the functional, and whose real carriers often hop as small polarons, while in our tests the electrons' masses of 12 semiconductors were 8% off HSE06's."}, "notes": ["A carrier's mass is the harmonic mean over directions.", "The distance to the next band is the least at one k-point, among the states within 0.1 eV of the edge.", "Spin–orbit coupling on its heavy atoms can change the masses markedly.", "Values are capped at 50 mₑ. A heavier mass is only rough, and the interpolation's noise can make it far too light.", "Coordinates of k are in the reciprocal axes of the conventional cell.", "The remaining notes are on the crystal's structure and ground state.", "The gap of a halide in r²SCAN+rVV10 is typically 25 to 35% too narrow, by our tests."], "caution": "The crystal's structure or ground state is in some doubt; see the notes after the results.", "values": {"electron_mass_mₑ": 0.58, "electron_masses_by_direction_mₑ": {"in the ab plane": 0.47, "along c": 1.2}, "electron_density_of_states_mass_mₑ": 0.63, "effective_density_of_conduction_states_at_300_K_per_cm3": 1.3e+19, "conduction_bottom_at": "Γ", "distance_to_the_next_conduction_band_eV": 0.7, "hole_mass_mₑ": 9.1, "hole_masses_by_direction_mₑ": {"in the ab plane": 6.1, "along c": "over 50"}, "hole_density_of_states_mass_mₑ": 14, "effective_density_of_valence_states_at_300_K_per_cm3": 1.3e+21, "valence_top_at": "zone-boundary point k = (0.5, 0, 0.5)", "distance_to_the_next_valence_band_eV": 1.18}, "structure": {"cell": {"a": 6.864, "c": 29.109}, "sites": [["Sr", "3a", 0, 0, 0], ["Hg", "3b", 0, 0, 0.5], ["Al", "6c", 0, 0, 0.2431], ["Br", "6c", 0, 0, 0.1661], ["Br", "18f", 0.0023, 0.3669, 0.9397]], "relaxed_in": "r²SCAN+rVV10", "starting_structure": "a calculated one from the Alexandria database"}, "ground_state": {"method": "r²SCAN+rVV10", "program": "dft", "energy_above_hull_meV_per_atom": 66, "magnetic_order": "none"}, "notes_on_the_results": {"notes": ["Holes, whose edge lies at the zone-boundary point k = (0.5, 0, 0.5): 6.11 mₑ in the ab plane and 300 along c, with a harmonic mean of 9.08. Their density-of-states mass, with all bands and valleys, is 14.1 mₑ. At the edge's own wavevector, the next band lies 1.23 eV lower. Among the states within 0.1 eV of the edge, that vertical distance falls to about 1.18 eV.", "The remaining notes are on the crystal's structure and ground state.", "The crystal's relaxation moved far from the starting structure.", "The crystal's strongest bonds, judged by their lengths, formed layers before its relaxation, and now form a three-dimensional network."]}, "run_times": {"this_property": ["r²SCAN+rVV10 single point with band energies, 5 runs (12 atoms, 25 k-points): from 7 s (bands at 35 k-points) to 15 s (bands at 320 k-points) on 16 vCPUs, summing to 56 s.", "BoltzTraP2, band interpolation and Boltzmann transport (12 atoms, 3 bands, 397 irreducible k-points): 3 s on 4 vCPUs (Intel Xeon).", "Together these used 15 vCPU-minutes."]}}